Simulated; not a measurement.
{"formula": "La3YO6", "space_group": "Ia-3", "property": "self-trapping of a carrier as a small polaron", "of": {"carrier": "electron"}, "method": {"name": "r²SCAN supercell at one k-point, searched from several distortions in PBEsol, with the carrier's self-interaction avoided by taking its energy from an orbital of the distorted, neutral cell and its forces from a run with a twentieth of it, and corrected for the cell's size", "program": "VASP 6.6.1, with our DFT code for the permittivities, and pydefect 0.10.1 for the correction", "known_error": "In 34 cases in oxides and halides, of which only three were free holes, it agreed with measurement on whether a carrier traps itself."}, "notes": ["The remaining notes are on the crystal's structure and ground state.", "The gap in r²SCAN is typically 20 to 30% too narrow, by our tests."], "structure": {"cell": {"a": 11.192}, "sites": [["La", "24d", 0.2815, 0, 0.25], ["Y", "8a", 0, 0, 0], ["O", "48e", 0.0954, 0.1343, 0.6266]], "relaxed_in": "r²SCAN", "starting_structure": "an ordered model of a disordered alloy, made by putting other elements into a structure from the Materials Project or the Crystallography Open Database and relaxing it with the learned potential PET-OMat"}, "values": {"trapping_energy_eV": null}, "ground_state": {"method": "r²SCAN", "program": "our DFT code", "energy_above_hull_meV_per_atom": 23, "magnetic_order": "none"}, "notes_on_the_results": {"notes": ["The supercell has 80 atoms, and its images lie 11.2 Å apart. In that cell, at one mean-value k-point, away from Γ, VASP relaxed three starting distortions with PBEsol, and then with r²SCAN the two lowest that stayed localised. In r²SCAN, at that k-point, the undistorted cell's lowest empty orbital is 56% on La, 27% on O and 18% on Y, counting only what lies within spheres about the atoms, which would miss much of it if it is s-like. The electron's level is the energy of the lowest empty orbital of the distorted, neutral cell.", "Self-trapping energy: not settled, since not every starting structure's relaxation finished, and one that didn't might have led to the lowest state.", "In the lowest state whose relaxation finished in r²SCAN, the electron traps itself and gains 0.17 eV over a free one at the conduction-band bottom, and its level lies 1.25 eV below that edge. But little of this electron lies on any one atom. Beside defects, such electrons came out up to 1 eV deeper than in HSE06, so it may really be free. In this small cell the electron is on the verge of spreading out, so these numbers are for the lowest-energy structure in which it stayed localised. The true polaron may be a little wider, with a slightly different energy, and its level's depth is less certain than usual. These numbers, and the structure below, are only for information and may be wrong.", "11% of its orbital is on one La, with 51% in all on five more La, up to 5.5 Å away. The first La's 6 bonds to O, of 2.41 to 2.46 Å, change by between −0.01 and +0.08 Å.", "These energies already include pydefect's correction for the cell's small size, mostly for the ions' polarisation beyond it. It lowers the electron's energy by 0.36 eV and deepens its level by 0.69 eV, but those parts depend on the supercell. The correction uses a high-frequency permittivity of 4.0, and a static permittivity of 16.4.", "The remaining notes are on the crystal's structure and ground state.", "Another structure of this formula, one built by analogy in space group R-3, lies 20 meV per atom below the crystal."]}, "run_times": {"this_property": ["Our DFT code, r²SCAN single point (40 atoms, 3×3×3 k-mesh): 16 s on 4 vCPUs (AMD EPYC).", "Our DFT code, r²SCAN DFPT Γ-point phonons, permittivity and Born charges with their ground state (40 atoms, 3×3×3 k-mesh, further k-points of its own for the field's response): 2.1 min on 16 vCPUs (AMD EPYC).", "pydefect, finite-size charge corrections, 6 runs: 6 to 13 s each on 4 vCPUs (AMD EPYC), summing to 54 s."]}}